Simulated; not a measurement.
{"formula": "C6H12Li2O12S2", "space_group": "P-1", "property": "lattice thermal conductivity", "of": {"temperature_K": 600}, "method": {"name": "the phonons' Boltzmann equation with three-phonon, four-phonon and isotope scattering, and wave-like tunnelling between branches, on forces from r²SCAN+rVV10", "program": "The DFT code, phono3py 4.13 and FourPhonon 1.3, with our own scripts for the force constants", "known_error": "In our tests near 300 K, some in PBEsol, crystals that were too anharmonic for this method or had imaginary modes came out at 0.3 to 4 times the measured value."}, "notes": ["An element's sites are numbered in the order in which the structure lists them.", "Wavevectors q are in the reciprocal axes of the conventional cell.", "The remaining notes are on the crystal's structure and ground state.", "The gap in r²SCAN+rVV10 is typically 20 to 30% too narrow, by our tests."], "caution": "Some of these results are doubtful; see the notes after them.", "structure": {"cell": {"a": 6.196, "b": 7.092, "c": 8.088, "alpha": 72.7, "beta": 69.34, "gamma": 66.55}, "sites": [["Li", "2i", 0.1975, 0.318, 0.0997], ["H", "2i", 0.0928, 0.0071, 0.3101], ["H", "2i", 0.1787, 0.0953, 0.4203], ["H", "2i", 0.2849, 0.6739, 0.8733], ["H", "2i", 0.3489, 0.6967, 0.0837], ["H", "2i", 0.3609, 0.9042, 0.9478], ["H", "2i", 0.4679, 0.2195, 0.3959], ["C", "2i", 0.3409, 0.3938, 0.6075], ["C", "2i", 0.3581, 0.5504, 0.6691], ["C", "2i", 0.4816, 0.3425, 0.4407], ["O", "2i", 0.1084, 0.5684, 0.2243], ["O", "2i", 0.1454, 0.1112, 0.6552], ["O", "2i", 0.2026, 0.0796, 0.2992], ["O", "2i", 0.1996, 0.1686, 0.9173], ["O", "2i", 0.2183, 0.5919, 0.8348], ["O", "2i", 0.4336, 0.751, 0.9633], ["S", "2i", 0.1301, 0.2664, 0.7476]], "relaxed_in": "r²SCAN+rVV10", "starting_structure": "a measured one from the Crystallography Open Database"}, "values": {"conductivity_W_per_m_K": null}, "ground_state": {"method": "r²SCAN+rVV10", "program": "dft", "energy_above_hull_meV_per_atom": 104, "magnetic_order": "none"}, "notes_on_the_results": {"notes": ["The conductivity isn't settled, since the calculation gives its phonons a mean width of 38.5% of their frequencies, counting none as over 100%, which is too wide for the method, whose limit is 8%. That width may be the method's error, since the crystal has stiff bonds, with phonons up to 3691 cm⁻¹, and where such bonds swing, as in a molecular ion, this method can overstate four-phonon scattering. Without four-phonon scattering, whose calculated rates are unsure once they are so high, the mean width would be 5.9%. The fitted force constants give no imaginary phonon.", "Much of the heat would pass by tunnelling between modes, which this method overestimates in a crystal of weakly bound layers, chains or molecules. The solution itself came to 2.11 W/(m K), as a mean over directions. That and the figures below may be far off, and count as no values. In our tests, crystals that were too anharmonic mostly came out at 0.4 to 0.9 times their measured conductivities, but CuI at 4 times. The force constants were fitted to the forces in 142 randomly displaced supercells, with Born charges found by perturbation theory with r²SCAN.", "By direction, the solution came to 1.93 W/(m K) along a, 2.37 along b and 2.53 along c, and its principal values are 1.05, 2.61 and 2.66. The lowest lies 36° from the normal to b and c. The lowest isn't settled, since much of it is tunnelling between modes, which this method overestimates across weakly bound layers or chains. The middle principal value, 2.61, may be too high, since 87% of it is tunnelling between modes, which this method overestimates across weakly bound chains or molecules.", "The heat capacity is 3.29 MJ/(m³ K). In displacements as large as classical thermal motion's, the cubic forces are 22% of the harmonic ones. The strongest bonds set that figure, which says little of a loosely held atom. Over all the modes, most of which carry little heat, the phonons' widths are on average 38.5% of their frequencies, and would be 5.9% without four-phonon scattering. Four-phonon collisions make 48% of the scattering of those that carry the heat.", "Half of the heat is carried by phonons below 48 cm⁻¹, and nine tenths below 200, in a spectrum that reaches 3691 and whose widest gap runs from 1710 to 3089. Half is carried by free paths of over 3.5 nm, in modes that hold 0.37% of the heat capacity. Half is carried by phonons that are faster than 2.8 km/s, and half by those that live longer than 0.94 ps. These medians follow whichever modes still carry the heat, so more scattering can raise them.", "By frequency, in steps of 50 cm⁻¹ from zero, the shares of the heat are 53, 27, 6, 5, 4 and 2%, with 4% above 300. By branch, counted from the lowest at each wavevector, the first 6 carry 32, 26, 19, 2, 1 and 1%, and the other 96 together 19%.", "These are the 8 modes with the largest shares of the heat on this mesh of 175 wavevectors, each with its number of equivalent wavevectors, its frequency, speed and lifetime, and their joint share: branch 1 at q = (1/7, 0, 0), ×2, 23 cm⁻¹, 3.5 km/s, 3.7 ps, 4.2%; branch 2 at q = (1/7, 0, 0), ×2, 29 cm⁻¹, 3.5 km/s, 3.4 ps, 3.9%; branch 3 at q = (0, 1/5, 0), ×2, 48 cm⁻¹, 4.3 km/s, 1.8 ps, 3.7%; branch 1 at q = (1/7, −1/5, 1/5), ×2, 33 cm⁻¹, 4.4 km/s, 2.5 ps, 3.6%; branch 3 at q = (1/7, 0, 0), ×2, 45 cm⁻¹, 5.9 km/s, 0.98 ps, 3.3%; branch 2 at q = (0, 1/5, 0), ×2, 31 cm⁻¹, 3.5 km/s, 2.3 ps, 3.0%; branch 3 at q = (0, 0, 1/5), ×2, 53 cm⁻¹, 5.7 km/s, 0.91 ps, 3.0%; branch 2 at q = (0, 0, 1/5), ×2, 32 cm⁻¹, 3.6 km/s, 2.2 ps, 2.9%. The modes nearest Γ also stand for the longer waves that the mesh misses, so their shares, and those of the lowest frequencies, depend on the mesh. The four-phonon rates are sampled at random, so the lifetime and share of a mode that is scattered mostly that way can be far off.", "It would be 18% higher without four-phonon scattering, the same with one isotope of each element, and the same by relaxation times, which treat every collision as resisting the flow. Tunnelling between modes gives 87% of it, or 1.8 W/(m K), which is left out of the shares of the heat above. Our own correction for the longest sound waves, which phono3py's mesh samples poorly, gives 3% of the conductivity. In grains of 100 nm, whose walls scatter every phonon, it is 2.09 W/(m K), or 99% as much. That includes 1.8 W/(m K) of tunnelling, which was calculated again with the walls' scattering added to the modes' widths. Of the heat in those grains, tunnelling aside, half is carried below 49 cm⁻¹ and nine tenths below 207, and the lowest three branches carry 75%. Tunnelling isn't calculated again for the mean values without four-phonon scattering and with one isotope of each element, but is held at 1.8 W/(m K).", "By the fitted force constants, the lowest optical mode at Γ is 82 cm⁻¹, with 70% of its kinetic energy on O (29% on O2 and 15% on O3) and 23% on S; and the lowest mode of the waves that double the cell, at q = (0, 0, 1/2), is 39 cm⁻¹, with 70% of its kinetic energy on O (16% on O5 and 13% on O3) and 16% on S. Under 40 cm⁻¹ the fit can be off by tens of cm⁻¹, and can hide a weak instability. A mode can be low because its atoms are heavy, so these shares needn't show which atom is held most loosely.", "At 600 K its phonons are strongly damped. Heat then also shifts their frequencies, which is left out, and can change the value by a third or more. The widths and the four-phonon share may be too high, and the conductivity too low, since the crystal has stiff bonds, with phonons up to 3691 cm⁻¹, and where such bonds swing, as in a molecular ion, this method can overstate four-phonon scattering. Hydrogen's zero-point motion is large, and its effect on the force constants is left out. In our test, r²SCAN gave LiH 1.5 times its measured conductivity, and NaH 3 times a pressed pellet's.", "A separate calculation of its harmonic spectrum, by frozen waves, found no imaginary mode at its own wavevectors.", "The remaining notes are on the crystal's structure and ground state.", "Its volume ends 6% smaller than in the measured structure from which it began. The calculation leaves out thermal and zero-point expansion."]}, "run_times": {"this_property": ["Drawing of randomly displaced supercells: 9 s on 4 vCPUs (Intel Xeon).", "r²SCAN+rVV10 single point, 146 runs: from 4 s (136 atoms, 2 k-points) to 29 s (170 atoms, 2×2×2 k-mesh) on 16 vCPUs, summing to 26 min.", "r²SCAN DFPT permittivity and Born charges with their ground state (34 atoms, 48 k-points, further k-points of its own for the field's response): 30 s on 16 vCPUs (Intel Xeon).", "phono3py and FourPhonon, phonon Boltzmann transport with three-phonon scattering and randomly sampled four-phonon processes, after a fit of force constants to given forces (34 atoms, 175 three-phonon q-points): 32 min on 32 vCPUs (AMD EPYC).", "Together these used 24 vCPU-hours."]}}